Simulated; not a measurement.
{"formula": "Gd2CuO4", "space_group": "I4/mmm", "property": "lattice thermal conductivity", "of": {"temperature_K": 600}, "method": {"name": "the phonons' Boltzmann equation by relaxation times, with three-phonon and isotope scattering but none by electrons or spins, and wave-like tunnelling between branches, on forces from r²SCAN", "program": "The DFT code and phono3py 4.13, with our own scripts for the force constants", "known_error": "In our tests near 300 K, some in PBEsol, crystals that were too anharmonic for this method or had imaginary modes came out at 0.3 to 4 times the measured value."}, "notes": ["The crystal is taken as perfectly ordered, and any mixing of its elements on one kind of site, as in a solid solution, would usually lower the conductivity, and greatly if their masses differ widely.", "Wavevectors q are in the reciprocal axes of the conventional cell.", "The remaining notes are on the crystal's structure and ground state.", "A real form can lie above another if it is made at high pressure or temperature. DFT can also misrank two forms, as r²SCAN puts rutile above anatase, and hcp Co above bcc.", "Without a U, r²SCAN can turn an insulating oxide or halide with moments into a metal.", "r²SCAN can choose the wrong magnetic order in a metal."], "caution": "Some of these results are doubtful; see the notes after them.", "values": {"conductivity_W_per_m_K": null}, "structure": {"cell": {"a": 3.878, "c": 11.874}, "sites": [["Gd", "4e", 0, 0, 0.3499], ["Cu", "2a", 0, 0, 0], ["O", "4c", 0, 0.5, 0], ["O", "4d", 0, 0.5, 0.25]], "relaxed_in": "r²SCAN", "starting_structure": "a calculated one from the Materials Project"}, "ground_state": {"method": "r²SCAN", "program": "dft", "energy_above_hull_meV_per_atom": 9, "magnetic_order": "antiferromagnetic"}, "notes_on_the_results": {"notes": ["The conductivity isn't settled, since the fitted force constants give imaginary phonons, among them one of 93i cm⁻¹ at q = (1/2, 1/2, 0) (in the Brillouin zone of I4/mmm), with 100% of its kinetic energy on O. That may be the fit's error or a real instability.", "With the imaginary modes simply left out, phono3py gives 3.7 W/(m K) at 600 K, as a mean over directions, with principal values from 2.2 to 4.5. That is by relaxation times and tunnelling, and without four-phonon scattering. It may be far off, and counts as no value. In our test in DFT, five real crystals with modes of up to 110i cm⁻¹ came out at 0.3 to 1.9 times their measured conductivities.", "As calculated, the crystal has no gap, or one of under 0.1 eV. Heat that electrons carry, which is most of a good metal's, is left out, and so is their scattering of phonons. Heat that the spins carry is left out, and so is their scattering of phonons.", "Its harmonic spectrum, by frozen waves, isn't settled, since shifts of the atoms by about 0.003 Å changed the energy or the moments by more than harmonic forces allow. So its stability isn't known, and the same may have spoilt the numbers here.", "The remaining notes are on the crystal's structure and ground state.", "Another structure of this formula, one from the Materials Project in space group Cmce, lies 9 meV per atom below the crystal."]}, "run_times": {"this_property": ["Drawing of randomly displaced supercells: 1 s on 4 vCPUs (AMD EPYC).", "r²SCAN single point, 83 runs (spin-polarised): from 86 s (21 atoms, 60 k-points) to 67 min (35 atoms, 3×3×3 k-mesh) on 16 vCPUs, summing to 17 h.", "r²SCAN single point, 22 runs (spin-polarised): from 3.6 min (21 atoms, 168 k-points) to 30 min (35 atoms, 96 k-points) on 32 vCPUs, summing to 3.6 h.", "r²SCAN single point, with its SCF unconverged, 9 runs (35 atoms, spin-polarised): from 5.0 min (45 k-points) to 25 min (63 k-points) on 16 vCPUs, summing to 98 min.", "phono3py, harmonic phonons, after a fit of force constants to given forces (7 atoms, 1,690 q-points): 8 s on 16 vCPUs (AMD EPYC).", "phono3py, phonon Boltzmann transport by relaxation times with three-phonon scattering, after a fit of force constants to given forces (7 atoms, 1,690 q-points): 1.9 min on 16 vCPUs (AMD EPYC).", "Together these used 415 vCPU-hours."]}}